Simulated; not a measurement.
{"formula": "YCd4O(BO3)3", "space_group": "Cm", "property": "relaxed structure and ground state", "method": {"name": "LDA", "program": "dft", "in_general": "The crystal is relaxed with density functional theory in a plane-wave PAW code, using LDA, the local density approximation, with spin. DFT starts from a learned potential's guess (PET-MAD or PET-OMat) where that lies near the starting structure, and from the starting structure too where the guess goes far. A few collinear magnetic orders are tried wherever a moment survives, and the relaxation keeps the starting symmetry unless such an order lowers it. All this is at 0 K, for perfectly ordered crystals, without zero-point energy, spin–orbit coupling, a Hubbard U or long-range dispersion forces.", "caveats": ["Its PAW files were made for PBE, and in tests two programs' LDA formation energies typically differed by 0.01 eV per atom, and by 0.02 in oxides."]}, "values": {"volume_Å3_per_atom": 11.37, "density_g_per_cm3": 5.93, "formation_energy_eV_per_atom": -2.279, "band_gap_eV": 2.16, "least_direct_gap_eV": 2.34, "magnetic_order": "none"}, "structure": {"cell": {"a": 7.802, "b": 15.468, "c": 3.441, "beta": 99.71}, "sites": [["Y", "2a", 0.0008, 0, -0.0103], ["Cd", "4b", 0.141, 0.3881, 0.3356], ["Cd", "4b", 0.2623, 0.1845, 0.6263], ["B", "2a", 0.3696, 0, 0.7057], ["B", "4b", 0.4539, 0.3039, 0.0854], ["O", "2a", 0.1943, 0, 0.5728], ["O", "2a", 0.8227, 0, 0.4193], ["O", "4b", 0.0918, 0.141, 0.0609], ["O", "4b", 0.2906, 0.3237, 0.8913], ["O", "4b", 0.4565, 0.0773, 0.7711], ["O", "4b", 0.4804, 0.2332, 0.3244]], "relaxed_in": "LDA", "starting_structure": "a measured one from the Crystallography Open Database", "before_relaxation": {"space_group": "Cm", "cell": {"a": 7.963, "b": 15.793, "c": 3.471, "beta": 100.09}, "sites": [["Y", "2a", 0, 0, 0], ["Cd", "4b", 0.1462, 0.388, 0.3361], ["Cd", "4b", 0.2625, 0.1785, 0.6401], ["B", "2a", 0.374, 0, 0.7052], ["B", "4b", 0.449, 0.302, 0.0752], ["O", "2a", 0.2026, 0, 0.5902], ["O", "2a", 0.8226, 0, 0.4242], ["O", "4b", 0.0844, 0.1422, 0.0782], ["O", "4b", 0.2881, 0.3209, 0.8862], ["O", "4b", 0.4615, 0.0763, 0.7642], ["O", "4b", 0.4723, 0.2302, 0.3012]]}}, "measured": ["Measured at an unlisted temperature: a = 7.963 Å, b = 15.793 Å, c = 3.471 Å and β = 100.09° (Zou et al., Journal of Materials Chemistry, 2012; COD 7208620). The relaxed volume is 4.8% smaller. In the measured cell, the relaxed fractional coordinates put every atom within 0.11 Å of its measured place."], "notes_on_the_results": {"notes": ["Relaxed YCd₄O(BO₃)₃: space group Cm, 18 atoms in the primitive cell, 11.37 Å³ per atom, 5.93 g/cm³", "Neighbours: Y has 6 O at 2.19 to 2.30 Å [YO₆ octahedron, angles 76 to 103°]. Cd1 has 6 O at 2.23 to 2.31 Å [CdO₆ octahedron, angles 78 to 103°]. Cd2 has 7 O at 2.24 to 2.80 Å [1 more O at 2.90 Å]. B1 and B2 have 3 O at 1.36 to 1.39 Å. O1 has 1 B at 1.37 Å and 2 Y at 2.25 and 2.30 Å. O2 has 2 Y at 2.19 and 2.21 Å and 2 Cd at 2.23 Å. O3 has 1 B at 1.39 Å, 2 Cd at 2.27 Å and 1 Y at 2.29 Å. O4 and O5 have 1 B at 1.37 Å and 3 Cd at 2.24 to 2.33 Å. O6 has 1 B at 1.36 Å and 4 Cd (2 at 2.25 to 2.27 and 2 at 2.60 to 2.80 Å). The shortest Cd–B distance is 2.71 Å, Cd–Cd 3.39 Å, Y–Y 3.44 Å and Y–Cd 3.66 Å.", "Formation energy: −2.279 eV per atom, from hcp Y (space group P6_3/mmc), hcp Cd (space group P6_3/mmc), α-rhombohedral B (space group R-3m) and O₂ molecules.", "Magnetism: no moments survive from a start with parallel spins.", "Band gap (LDA): 2.16 eV, indirect, from the zone-boundary point k = (0, 1, 0) to Γ. The least direct gap is 2.34 eV, at Γ. Here k is in the reciprocal axes of the conventional cell."]}, "run_times": {"this_calculation": ["LDA single point, 2 runs (18 atoms): 20 s (48 k-points, spin-polarised) and 31 s (192 k-points) on 4 vCPUs (Intel Xeon).", "LDA relaxation (18 atoms, 48 k-points, 5 steps): 14 s on 4 vCPUs (Intel Xeon).", "LDA single point with band energies (18 atoms, 48 k-points, bands at 109 k-points): 8 s on 16 vCPUs (AMD EPYC).", "LDA single point with band energies (18 atoms, 48 k-points, bands at 10 k-points): 9 s on 4 vCPUs (Intel Xeon).", "Together these used 7.1 vCPU-minutes."]}}